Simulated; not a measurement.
{"formula": "Sr4V2O4(Se2O5)(SeO3)4", "space_group": "Fdd2", "property": "relaxed structure and ground state", "method": {"name": "vdW-DF2", "program": "VASP 6.6.1", "in_general": "The crystal is relaxed with density functional theory in VASP, a plane-wave PAW code, using vdW-DF2, a nonlocal van der Waals functional, with spin. DFT starts from a learned potential's guess (PET-MAD or PET-OMat) where that lies near the starting structure, and from the starting structure too where the guess goes far. A few collinear magnetic orders are tried wherever a moment survives, and the relaxation keeps the starting symmetry unless such an order lowers it. All this is at 0 K, for perfectly ordered crystals, without zero-point energy, spin–orbit coupling or a Hubbard U. VASP gives the energies, forces and stresses, and our own optimiser moves the atoms and the cell, with the stress corrected for the finite cutoff."}, "structure": {"cell": {"a": 12.446, "b": 25.857, "c": 13.173}, "sites": [["Sr", "16b", 0.1076, 0.2135, 0], ["Sr", "16b", 0.121, 0.3776, 0.9768], ["V", "16b", 0.1066, 0.1314, 0.257], ["Se", "16b", 0.1004, 0.0613, 0.9593], ["Se", "16b", 0.1068, 0.4509, 0.7246], ["Se", "16b", 0.1249, 0.0239, 0.5063], ["O", "8a", 0, 0, 0.4374], ["O", "16b", 0.0165, 0.4246, 0.5338], ["O", "16b", 0.0332, 0.4058, 0.8], ["O", "16b", 0.0404, 0.2158, 0.5562], ["O", "16b", 0.0497, 0.0515, 0.8365], ["O", "16b", 0.057, 0.167, 0.1623], ["O", "16b", 0.0709, 0.0507, 0.6152], ["O", "16b", 0.0688, 0.1552, 0.3992], ["O", "16b", 0.0741, 0.2165, 0.8022], ["O", "16b", 0.0806, 0.3295, 0.4602], ["O", "16b", 0.0854, 0.3709, 0.1892]], "relaxed_in": "vdW-DF2", "starting_structure": "a measured one from the Crystallography Open Database", "before_relaxation": {"space_group": "Fdd2", "cell": {"a": 12.158, "b": 25.161, "c": 12.859}, "sites": [["Sr", "16b", 0.1094, 0.2143, 0], ["Sr", "16b", 0.1212, 0.3794, 0.9769], ["V", "16b", 0.1055, 0.1305, 0.2555], ["Se", "16b", 0.098, 0.061, 0.9578], ["Se", "16b", 0.1099, 0.4502, 0.7235], ["Se", "16b", 0.1206, 0.0255, 0.5062], ["O", "8a", 0, 0, 0.4412], ["O", "16b", 0.0166, 0.4251, 0.53], ["O", "16b", 0.0352, 0.4066, 0.7971], ["O", "16b", 0.0388, 0.2139, 0.5562], ["O", "16b", 0.0476, 0.0522, 0.8357], ["O", "16b", 0.0553, 0.1654, 0.1604], ["O", "16b", 0.0653, 0.0527, 0.6126], ["O", "16b", 0.0691, 0.1548, 0.3994], ["O", "16b", 0.0763, 0.2198, 0.8026], ["O", "16b", 0.0809, 0.3288, 0.4579], ["O", "16b", 0.0894, 0.3703, 0.1901]]}}, "values": {"volume_Å3_per_atom": 16.06, "density_g_per_cm3": 3.96, "formation_energy_eV_per_atom": -1.977, "band_gap_eV": 2.5, "least_direct_gap_eV": 2.5, "magnetic_order": "none"}, "measured": ["Measured at an unlisted temperature: a = 12.158 Å, b = 25.161 Å and c = 12.859 Å (Yeon et al., Inorganic Chemistry, 2011; COD 4327890). The relaxed volume is 7.8% larger. In the measured cell, the relaxed fractional coordinates put every atom within 0.09 Å of its measured place."], "notes_on_the_results": {"notes": ["Relaxed Sr₄V₂O₄(Se₂O₅)(SeO₃)₄: space group Fdd2, 66 atoms in the primitive cell, 16.06 Å³ per atom, 3.96 g/cm³", "Neighbours: Sr1 has 9 O at 2.53 to 3.22 Å. Sr2 has 7 O at 2.58 to 2.84 Å [2 more O at 3.31 to 3.39 Å]. V has 5 O (2 at 1.67 and 3 at 1.97 to 2.07 Å, the nearest two 110° apart). Se1, Se2 and Se3 have 3 O at 1.71 to 1.90 Å. O1 has 2 Se at 1.90 Å (123° apart). O2 has 1 Se at 1.79 Å and 1 V at 1.97 Å (Se–O–V 132°). O3 and O8 have 1 Se at 1.79 to 1.80 Å, 1 V at 2.03 to 2.07 Å (Se–O–V 126°) and 1 Sr at 2.67 to 2.71 Å. O4 has 1 Se at 1.71 Å and 1 Sr at 2.70 Å. O5 and O11 have 1 Se at 1.75 to 1.76 Å and 3 Sr at 2.62 to 2.84 Å. O6 and O10 have 1 V at 1.67 Å and 1 Sr at 2.53 to 2.64 Å. O7 has 1 Se at 1.73 Å and 3 Sr (1 at 2.58, 1 at 3.01 and 1 at 3.22 Å). O9 has 1 Se at 1.72 Å and 2 Sr at 2.60 and 2.64 Å. The shortest Sr–Se distance is 3.53 Å and Sr–V 3.97 Å.", "DFT ends in this structure both from the starting structure and from a learned potential's guess.", "Formation energy: −1.977 eV per atom, from fcc Sr (space group Fm-3m), bcc V (space group Im-3m), trigonal Se (space group P3_121) and O₂ molecules.", "Magnetism: no moments survive from a start with parallel spins.", "Band gap (vdW-DF2): 2.50 eV, direct, at Γ. The conduction bands are as low at the zone-boundary point k = (0.5, 0.5, 0.5), to within 0.01 eV. Here k is in the reciprocal axes of the conventional cell."]}, "run_times": {"this_calculation": ["The learned potential PET-OMat, first guess at the structure, which DFT may not use (66 atoms): 19 s on 4 vCPUs (AMD EPYC).", "VASP, vdW-DF2 single point, 3 runs (66 atoms): from 11 min (9 k-points, spin-polarised, light settings) to 27 min (32 k-points) on 32 vCPUs (AMD EPYC), summing to 52 min.", "The learned potential PET-OMat, finite-difference Hessian to precondition DFT's relaxation, 2 runs (66 atoms): 37 to 38 s each on 4 vCPUs (AMD EPYC).", "VASP, vdW-DF2 relaxation, 2 runs (66 atoms, 9 k-points): 53 min (7 steps) and 89 min (13 steps) on 32 vCPUs (AMD EPYC).", "VASP, vdW-DF2 single point with band energies (66 atoms, 9 k-points, bands at 69 k-points): 88 min on 32 vCPUs (Intel Xeon).", "Together these used 151 vCPU-hours."]}}